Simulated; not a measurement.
{"conductor": "MoSi2 (C11b)", "space_group": "I4/mmm (139)", "shape": "a free-standing wire along [100]", "atoms_in_the_bare_cut's_repeat": "Mo2Si4", "nominal_diameter_nm_at_r²SCAN's_lattice": 0.56, "series": ["The wires of MoSi2 (C11b) along [100]"], "about": "The ballistic conductance counts the channels that are open along the current, with the atoms at rest. It's the most that this perfect periodic structure could pass, with ideal contacts, and isn't a resistivity: a real line conducts far less once it's longer than a mean free path, and roughness can scatter its surface's states most.", "method": "Plane-wave PAW DFT in VASP, in r²SCAN, PBEsol, RPBE and PBEsol+SOC, at 450 eV, with the datasets Si and Mo_pv, about 11 Å of vacuum and no dipole correction. The structure is r²SCAN's, and in PBEsol and RPBE it's scaled evenly to that method's own bulk volume, without being relaxed again. PBEsol+SOC adds spin–orbit coupling to PBEsol's converged potential, without further self-consistency. The self-consistent run, which gives the work function, has a Gaussian smearing of 0.06 eV, and k-points that span 60 Å or more. In its fixed potential we took the bands and their slopes at 116 k-points in r²SCAN, on a mesh that is 8 times as fine near the Fermi level. Our own script then continued each level linearly across its cell of that mesh, found the chemical potential at 300 K, and averaged the number of open channels over the electrons' energies. The bulk's values are calculated likewise, along the same direction. The nominal diameter and cross-section are those of a cylinder that holds the conductor's atoms at the bulk's mean volume for an atom. The excess energy is at 0 K, over as much of the bulk crystal as its atoms make. 1 fΩ m² is 10⁻¹⁵ Ω m², and one quantum is 77.5 µS.", "structure_found_by": "Of the round cuts of about this diameter through the crystal, we took the one that breaks the fewest bonds for its girth and keeps near the formula, by a count of bonds and not by DFT. It keeps r²SCAN's bulk lattice along its axis, in the shortest repeat. PBEsol relaxed all its atoms, both as cut and from a shaken start with no symmetry. The shaken one ended no lower, to within 4 meV, so r²SCAN then relaxed the other. Longer repeats and other packings weren't searched, so it needn't be the lowest form, and a real wire might reconstruct or break up. r²SCAN's relaxation has 0.1 eV of smearing, and k-points that span 40 Å or more. With those it also tried a start with parallel moments and one with mixed signs. No moment of 0.1 μB stayed that lowers the cell by 3 meV, so the final runs start with no spin. r²SCAN was also searched again with its final run's settings, from parallel and mixed moments, and the lowest settled state is taken if it's over 3 meV lower, in that method alone and with no further relaxation.", "tests": "Our sums gave free electrons' exact conductance within 1% in one, two and three dimensions, but they can miscount at a node or a small gap, usually upwards, unless the mesh there is very fine. Several metals' bulk conductances are within about 1% of those that a second code, our DFT code, gave by another method, and CoSi's and CuAl2's within 3%. A finer mesh moved most tested bulks' by at most about 1%. In six wires, of Cu, Ru, Mo, NiAl, CoSi and NbAs, a cutoff of 600 eV, 5 Å more vacuum or denser k-points in the self-consistent run moved r²SCAN's conductance by at most 1.3%, its excess energy by 0.2% and its work function by 0.09 eV (2%). Two other settings matter more. ", "lab_check": "The conductance hasn't been checked against measurements. The work functions missed our check, on 24 clean faces of ten elements, in films of 1.5 nm or more, against Derry, Kern and Worth's recommended values (as arXiv:1902.07811 quotes them). On average r²SCAN's were 0.28 eV (5.9%) off, PBEsol's 0.20 eV (4.2%) and RPBE's 0.41 eV (8.7%), mostly too low, where our mark was 5%. Their changes between faces were 38 to 43% off, against a mark of 35%, though about 89% had the right sign.", "doubts": ["Some of these results are doubtful; see the notes after them."], "results": {"r²SCAN": {"ballistic_conductance_along": {"[100]": {"in_quanta_of_2e2_over_h": 0.606, "per_area_of_the_cross_section_per_fOhm_m2": 0.187, "the_bulk's_per_fOhm_m2": 0.108, "over_the_bulk's": 1.73, "quanta_with_the_chemical_potential_shifted_by_eV": {"-0.2": 2.56, "-0.1": 1.83, "+0.1": 1.61, "+0.2": 4.11}, "conductivity_over_the_bulk's_if_all_states_had_one_lifetime": 1.05}}, "gap_eV": 0.07, "density_of_states_at_the_chemical_potential_per_eV_and_atom_of_the_conductor": 0.172, "the_bulk's_density_of_states": 0.0679, "work_function_eV": 4.28, "excess_energy_eV_per_atom": 1.513, "excess_energy_per_nominal_surface_J_m2": 2.56}, "PBEsol": {"lengths_scaled_by": 0.9975, "ballistic_conductance_along": {"[100]": {"in_quanta_of_2e2_over_h": 1.25, "per_area_of_the_cross_section_per_fOhm_m2": 0.39, "the_bulk's_per_fOhm_m2": 0.118, "over_the_bulk's": 3.31, "quanta_with_the_chemical_potential_shifted_by_eV": {"-0.2": 3.37, "-0.1": 2.06, "+0.1": 1.99, "+0.2": 3.97}, "conductivity_over_the_bulk's_if_all_states_had_one_lifetime": 2.25}}, "density_of_states_at_the_chemical_potential_per_eV_and_atom_of_the_conductor": 0.314, "the_bulk's_density_of_states": 0.0801, "work_function_eV": 4.29, "excess_energy_eV_per_atom": 1.601, "excess_energy_per_nominal_surface_J_m2": 2.72}, "RPBE": {"lengths_scaled_by": 1.0085, "ballistic_conductance_along": {"[100]": {"in_quanta_of_2e2_over_h": 1.07, "per_area_of_the_cross_section_per_fOhm_m2": 0.326, "the_bulk's_per_fOhm_m2": 0.112, "over_the_bulk's": 2.93, "quanta_with_the_chemical_potential_shifted_by_eV": {"-0.2": 3.27, "-0.1": 1.99, "+0.1": 2.37, "+0.2": 3.95}, "conductivity_over_the_bulk's_if_all_states_had_one_lifetime": 1.94}}, "gap_eV": 0.03, "density_of_states_at_the_chemical_potential_per_eV_and_atom_of_the_conductor": 0.297, "the_bulk's_density_of_states": 0.0802, "work_function_eV": 4.17, "excess_energy_eV_per_atom": 1.313, "excess_energy_per_nominal_surface_J_m2": 2.18}, "PBEsol+SOC": {"lengths_scaled_by": 0.9975, "ballistic_conductance_along": {"[100]": {"in_quanta_of_2e2_over_h": 1.23, "per_area_of_the_cross_section_per_fOhm_m2": 0.382, "the_bulk's_per_fOhm_m2": 0.117, "over_the_bulk's": 3.26, "quanta_with_the_chemical_potential_shifted_by_eV": {"-0.2": 3.41, "-0.1": 2.07, "+0.1": 2.01, "+0.2": 3.89}, "conductivity_over_the_bulk's_if_all_states_had_one_lifetime": 2.2}}, "density_of_states_at_the_chemical_potential_per_eV_and_atom_of_the_conductor": 0.315, "the_bulk's_density_of_states": 0.08}}, "agreement_on_the_conductance_per_area": {"[100]": {"range_across_methods_as_percent_of_their_mean": 63, "it_is": "above the bulk's in every method"}}, "inside_the_wire": {"about": "In r²SCAN. The shares of the conductance along [100] weigh each state by its projections on the atoms' spheres, which favour d orbitals.", "a_bond_joins_atoms_of_the_ideal_cut_within_A": 3.13, "percent_of_the_bulk's_bonds_lost": 47, "mean_change_in_a_bond's_length_percent": 0.4, "widest_distance_across_between_nuclei_A": 4.8, "percent_of_atoms_that_lost_a_bond": 100, "percent_of_the_conductance_on_those": 100}, "structure_in_r²SCAN": {"repeat_A": [[3.2033, 0.0, 0.0]], "currents'_directions": {"[100]": [1.0, 0.0, 0.0]}, "atoms_A": [["Mo", 0.0, 3.484, 6.173], ["Si", 1.602, 4.69, 7.958], ["Si", 0.0, 3.088, 9.015], ["Si", 1.602, 2.064, 7.586], ["Si", 1.602, 4.903, 4.583], ["Mo", 0.0, 5.771, 6.254]]}, "notes_on_the_results": {"doubts": ["An atom moved by 0.6 Å from the ideal cut, so this has partly rebuilt itself, and may no longer have the named faces or the crystal's packing.", "In r²SCAN and RPBE it has a gap, so only thermal carriers conduct, and their number is very unsure, as these functionals usually underestimate gaps. The work function is then counted from within that gap.", "In PBEsol and PBEsol+SOC the conductance changes by over half within 0.1 eV of the chemical potential, so a small error in the levels would move it much."]}, "run_times": ["r²SCAN relaxation of a bulk crystal, in VASP, 2 runs (3 atoms): 66 to 120 s each on 16 vCPUs (AMD EPYC).", "r²SCAN bands of a bulk crystal, in VASP (3 atoms): 1,870 s on 32 vCPUs (AMD EPYC).", "PBEsol relaxation of a bulk crystal, in VASP, 2 runs (3 atoms): 22 to 82 s each on 16 vCPUs (AMD EPYC).", "PBEsol bands of a bulk crystal, in VASP (3 atoms): 636 s on 32 vCPUs (AMD EPYC).", "RPBE relaxation of a bulk crystal, in VASP, 2 runs (3 atoms): 21 to 88 s each on 16 vCPUs (AMD EPYC).", "RPBE bands of a bulk crystal, in VASP (3 atoms): 575 s on 32 vCPUs (AMD EPYC).", "PBEsol bands with spin–orbit coupling of a bulk crystal, in VASP (3 atoms): 6,465 s on 32 vCPUs (AMD EPYC).", "PBEsol relaxation of a wire, in VASP, 2 runs (6 atoms): 149 to 168 s each on 16 vCPUs (AMD EPYC).", "r²SCAN relaxation of a wire, in VASP (6 atoms): 144 s on 16 vCPUs (AMD EPYC).", "r²SCAN single point of a wire, in VASP, 4 runs (6 atoms): 91 to 360 s each on 16 vCPUs (AMD EPYC, Intel Xeon).", "r²SCAN bands of a wire, in VASP (6 atoms): 427 s on 16 vCPUs (AMD EPYC).", "r²SCAN single point of a bulk crystal, in VASP (3 atoms): 212 s on 16 vCPUs (AMD EPYC).", "PBEsol bands of a wire, in VASP (6 atoms): 170 s on 16 vCPUs (AMD EPYC).", "PBEsol single point of a bulk crystal, in VASP (3 atoms): 112 s on 16 vCPUs (AMD EPYC).", "RPBE bands of a wire, in VASP (6 atoms): 171 s on 16 vCPUs (AMD EPYC).", "RPBE single point of a bulk crystal, in VASP (3 atoms): 114 s on 16 vCPUs (AMD EPYC).", "PBEsol bands with spin–orbit coupling of a wire, in VASP (6 atoms): 524 s on 16 vCPUs (AMD EPYC)."]}